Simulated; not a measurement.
{"formula": "V2O3F", "space_group": "Cmcm", "property": "magnetic ordering temperature, exchange couplings and magnons", "method": {"name": "r²SCAN+U (U = 1 eV on V) fit to collinear orders' energies, with a classical Monte Carlo", "program": "The DFT code and UppASD 6.0.2", "known_error": "On oxides and fluorides with a U it was mostly too low, and came within a quarter of the measured ordering temperature for 7 of 9 in our first test but only 1 of 11 in a second, where it gave 0.1 to 2 times the measured one, and it was far too high for a ferromagnetic iodide."}, "notes": ["These values belong to the calculated collinear order, which may well not be the real one, and another order would have others.", "The couplings are from the energies of collinear orders, with the relaxed crystal held. 25 runs were made, in cells of up to 24 atoms. The k-meshes have 32 to 72 points. The order's distortion, which is averaged out of the structure, is left out of these runs too. It lowers the calculated order, so the model can understate that order's stability and its ordering temperature.", "The model leaves out anisotropy, which can hold a collinear order against a small gain.", "The Curie–Weiss temperature is much rougher than an ordering temperature, and can have the wrong sign where couplings compete.", "A coupling's neighbours are the number of such pairs that an atom of its first site has, on average.", "With a U the couplings and magnons may still be too strong. Classical spins order too low, which can hide that in the temperature.", "An element's sites are numbered as they come in the structure.", "The remaining notes are on the crystal's structure and ground state.", "In our tests on oxides, the gap in r²SCAN with a U missed measured ones by 0.5 eV on average, and was about as often too wide as too narrow.", "r²SCAN+U can choose the wrong magnetic order, or give one to a crystal that really has none."], "caution": "Some of these results are doubtful; see the notes after them.", "structure": {"cell": {"a": 6.281, "b": 7.183, "c": 5.753}, "sites": [["V", "4a", 0, 0, 0], ["V", "4c", 0, 0.435, 0.25], ["O", "4c", 0, 0.1946, 0.25], ["O", "8e", 0.3087, 0, 0], ["F", "4c", 0, 0.8103, 0.25]], "relaxed_in": "r²SCAN+U (U = 1 eV on V)", "starting_structure": "a calculated one from the Materials Project"}, "values": {"neel_temperature_K": null, "mean_field_temperature_K": null, "curie_weiss_temperature_K": -31, "model_keeps_the_order": false, "magnon_bandwidth_meV": null, "mean_spins_with_what_they_induce_μB": {"V1": 2.0, "V2": 1.0}, "chief_couplings": [{"pair": "V1–V1", "distance_Å": 2.88, "neighbours": 2, "spins": "opposed", "J_meV": -39.1}, {"pair": "V1–V1", "distance_Å": 4.77, "neighbours": 4, "spins": "half opposed", "J_meV": 0.43}, {"pair": "V1–V1", "distance_Å": 5.57, "neighbours": 8, "spins": "half opposed", "J_meV": 0.48}, {"pair": "V1–V1", "distance_Å": 5.75, "neighbours": 2, "spins": "parallel", "J_meV": -0.8}, {"pair": "V1–V1", "distance_Å": 6.28, "neighbours": 2, "spins": "opposed", "J_meV": -0.44}, {"pair": "V2–V2", "distance_Å": 3.02, "neighbours": 2, "spins": "parallel", "J_meV": 17.7}, {"pair": "V2–V2", "distance_Å": 5.75, "neighbours": 2, "spins": "parallel", "J_meV": 0.46}, {"pair": "V1–V2", "distance_Å": 3.44, "neighbours": 2, "spins": "half opposed", "J_meV": 11.1}, {"pair": "V1–V2", "distance_Å": 3.49, "neighbours": 4, "spins": "half opposed", "J_meV": 7.8}, {"pair": "V1–V2", "distance_Å": 5.33, "neighbours": 2, "spins": "half opposed", "J_meV": 0.27}, {"pair": "V1–V2", "distance_Å": 5.36, "neighbours": 4, "spins": "half opposed", "J_meV": 0.37}, {"pair": "V1–V2", "distance_Å": 5.92, "neighbours": 2, "spins": "half opposed", "J_meV": 0.42}]}, "measured": ["Measured on V2O3F (rutile, P42/mnm): Curie-Weiss temperature -70 K."], "ground_state": {"method": "r²SCAN+U", "program": "dft", "energy_above_hull_meV_per_atom": 0, "magnetic_order": "antiferromagnetic"}, "notes_on_the_results": {"notes": ["They are fitted to E = −Σ J e·e over pairs of unit vectors, so a positive J favours parallel spins. There are 16 couplings, out to 6.3 Å, which take in those of longer bonds. Of the couplings, 4 are too small to tell from none, and taken as none. The fit has no separate term for one bond within that reach, at 6.21 Å, so its coupling is either missing or taken in by others. The fit misses the energies by 0.20 meV per spin, where those energies span 68 meV per spin.", "All of one atom's couplings add up to: V1 +77.5, V2 +36.4 meV. In such a sum each counts as positive where it favours this order. In the model, parallel spins lie 10 meV per spin above this order, with the structure held.", "Cooled in UppASD, the model ends in a spiral or canted state, 5.3 meV per spin below this order. That gain is 15.7% of the cooled state's energy. In that state the V1–V2 pairs at 3.44 Å that are opposed in this order have a mean cosine of +0.36, and the V1–V2 pairs at 3.49 Å that are opposed in this order have a mean cosine of +0.37.", "In a classical Monte Carlo (UppASD) the cooled state orders at 109 K, against 302 K in mean field. Since that state isn't the collinear order that was calculated, neither of its temperatures is given as a value.", "With the same couplings, quantum spins that all had one S would have mean-field and Curie–Weiss temperatures (S + 1)/S times as large as these classical ones. But the model's moments differ in size, and if the real spins do too, no such factor holds.", "The remaining notes are on the crystal's structure and ground state.", "In its magnetic order, a distortion shifts atoms by up to 0.01 Å, which is averaged out in the structure that is given."]}, "run_times": {"this_property": ["r²SCAN+U single point, 24 runs (spin-polarised): from 13 s (12 atoms, 72 k-points) to 59 s (24 atoms, 36 k-points) on 4 vCPUs (AMD EPYC), summing to 13 min.", "r²SCAN+U single point (24 atoms, 36 k-points, spin-polarised): 15 s on 16 vCPUs (AMD EPYC).", "UppASD, classical Heisenberg Monte Carlo temperature scan with the model's ground state (8 spins and 100 couplings per cell, supercells of some thousands of spins): 48 s on 16 vCPUs (AMD EPYC).", "Together these used 70 vCPU-minutes."]}}